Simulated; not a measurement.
{"formula": "La2Mg4RuCu", "space_group": "Amm2", "property": "plasma frequency and Fermi velocity", "method": {"name": "r²SCAN", "program": "The DFT code and BoltzTraP2 26.3.1", "known_error": "In our tests on 28 metals, its plasma frequencies missed the measured ones by 13% in the median and were mostly too high, most of all in the magnets Fe and FeSn, at 1.7 and 2.6 times the measured."}, "notes": ["BoltzTraP2 interpolated the bands from 480 irreducible k-points. The sums over the Fermi surface are at 300 K, without spin–orbit coupling. The plasma frequency is Drude's, unscreened. All electrons are taken to have one mean free path λ, which isn't calculated. Correlations that make electrons heavier are left out."], "caution": "The crystal's structure or ground state is in some doubt; see the notes after the results.", "structure": {"cell": {"a": 8.088, "b": 4.509, "c": 10.247}, "sites": [["La", "2a", 0, 0, 0], ["La", "2b", 0.5, 0, 0.1005], ["Mg", "4c", 0.1957, 0, 0.7007], ["Mg", "4c", 0.3008, 0, 0.385], ["Ru", "2a", 0, 0, 0.2327], ["Cu", "2b", 0.5, 0, 0.815]], "relaxed_in": "r²SCAN", "starting_structure": "a calculated one from the Open Quantum Materials Database"}, "values": {"plasma_frequency_eV": 3.06, "rms_fermi_velocity_1e5_m_per_s": 3.32, "resistivity_times_mean_free_path_1e-16_ohm_m2": 19.4, "lowest_plasma_frequency_eV": 2.29, "highest_plasma_frequency_eV": 3.75, "resistivity_times_mean_free_path_along_best_axis_1e-16_ohm_m2": 13.4, "resistivity_times_mean_free_path_along_worst_axis_1e-16_ohm_m2": 28.9}, "ground_state": {"method": "r²SCAN", "program": "dft", "energy_above_hull_meV_per_atom": 4, "magnetic_order": "none"}, "notes_on_the_results": {"notes": ["The plasma frequency is 3.75 eV along b, 2.97 along a and 2.29 along c, with a root mean square of 3.06. On their own k-mesh, these sums have 0.76 states per eV and atom at the Fermi level.", "The resistivity times λ is 13.4 × 10⁻¹⁶ Ω m² along b, 22.2 along a and 28.9 along c, with a harmonic mean of 19.4.", "The remaining notes are on the crystal's structure and ground state.", "The crystal's relaxation moved far from the starting structure."]}, "run_times": {"this_property": ["r²SCAN single point with band energies (8 atoms, 240 k-points, bands at 75 k-points): 29 s on 4 vCPUs (AMD EPYC).", "r²SCAN single point with band energies, 4 runs (8 atoms, 240 k-points): from 18 s (bands at 200 k-points) to 28 s (bands at 320 k-points) on 16 vCPUs (AMD EPYC), summing to 89 s.", "BoltzTraP2, band interpolation and Boltzmann transport, 3 runs (8 atoms, 5 bands): from 2 s (75 irreducible k-points) to 4 s (480 irreducible k-points) on 4 vCPUs (AMD EPYC), summing to 8 s.", "Together these used 26 vCPU-minutes."]}}